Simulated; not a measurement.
{"material": "R-3m Ti₈C₅(01-12) on Cmcm ZrSi₂(010)", "family": "joints between two conductors", "design": {"substrate": "ZrSi2", "film": "Ti8C5", "fit": 1}, "method": "One abrupt interface between two stoichiometric slabs in vacuum, at 0 K, with the film strained to the substrate. Each crystal was relaxed beforehand in r²SCAN+rVV10 in VASP. The learned potential PET-MAD ranked its faces and endings, and with D3 chose the arrangement, and but for a ferromagnet set the film's thinning and inner displacements and each slab's far face, which DFT holds as they are. r²SCAN+rVV10 in our DFT code (PAW, 480 eV, dipole correction) relaxed up to 6 Å on each side of the interface, and the same atoms of each slab alone, for up to three pairs of endings. The values are those of the pair with the highest work of separation less what its two cuts cost in the potential.", "check_against_measurements": {"summary": "The works were compared with published values for 30 pairs. The 6 pairs of solid elements, whose values rest on estimated surface energies, were 0.27 J/m² off (root mean square), but the 24 of a metal on a carbide, nitride or boride, mostly measured as liquid drops and then raised by 28% (the median by which the solid metals' calculated surface energies exceed their liquids' measured surface tensions), were 1.3 J/m² too high on average, and their differences hardly beat predicting none (1.15 against 1.26 J/m²). The work functions of 41 faces, nearly all of elements, were 0.31 eV off, and 0.11 eV too low on average. Works between other compounds, and the distance, are unchecked. About a fifth of the library was added after this comparison: most of its magnets, ordered alloys and semimetals, every crystal of over 24 atoms, and those with Pr, Nd or a noble gas.", "properties": {"work of separation": {"bar": "missed, with an error in a change of 1.18 J/m², against a bar of 0.45 and 1.44 for predicting no change", "least_change_taken_as_resolved": "1.45 J/m²"}, "contact potential": {"bar": "missed, with an error in a change of 0.41 eV, against a bar of 0.30 and 0.82 for predicting no change", "least_change_taken_as_resolved": "0.45 eV"}}}, "known_limit": "Where a line on other endings gives only their values, their warnings weren't printed. Such an ending may have a field, charge in its bands, next to no gap or rearranged atoms, as about half of those in a test of junctions did.", "warnings": ["Nothing tests whether the two crystals would react, or whether this interface could be grown. Other faces, endings or oxygen contents can give very different values."], "substrate": {"formula": "ZrSi2", "space_group": "Cmcm", "lattice_lengths_A": [3.682, 14.811, 3.664], "face": "(010)", "cells_in_the_ending": 1, "outer_planes_before_relaxing": "Si₂, Zr at 2.1 Å, Si at 2.9 Å", "bare_work_function_eV": 5.43}, "film": {"formula": "Ti8C5", "space_group": "R-3m", "lattice_lengths_A": [6.117, 6.117, 14.826], "face": "(01-12)", "cells_in_the_ending": 1, "outer_planes_before_relaxing": "Ti₄C₂, Ti₄C₃ at 2.2 Å", "bare_work_function_eV": 4.15}, "fit": "2 cells of Ti₈C₅(01-12) on 5 of ZrSi₂(010), with [20-2-1] along [10-2], in 67.4 Å² and 138 atoms; the film is strained by −4.5% and −4.9% in the plane and +3.2% along its normal", "values": {"work_of_separation_J_per_m2": 3.33, "shortest_distance_across_A": 1.96, "contact_potential_eV": -1.28}, "standard_errors": {}, "definitions": {"work_of_separation_J_per_m2": "The energy to part the interface into two relaxed slabs, with the film still strained.", "shortest_distance_across_A": "The shortest distance between an atom of the substrate and one of the film.", "contact_potential_eV": "The film's work function less the substrate's, on the bare faces that join."}, "search": ["the learned potential PET-MAD, with D3's dispersion, relaxed 48 placings of 6 pairs of endings, and has a work of separation of 3.42 J/m² for this one", "ZrSi₂ ends, before relaxing and in one cell of its face, in Si₂, Zr at 2.1 Å, Si at 2.9 Å", "Ti₈C₅ ends, before relaxing and in one cell of its face, in Ti₄C₂, Ti₄C₃ at 2.2 Å"], "other_endings": ["in the same DFT with ZrSi₂ ending in Si, Zr at 0.8 Å, Si₂ at 2.9 Å, which ranks 0.19 J/m² behind: contact potential −0.13 eV and work of separation 3.02 J/m²", "in the same DFT with ZrSi₂ ending in Zr, Si at 0.8 Å, Si at 2.3 Å, which ranks 0.41 J/m² behind: contact potential +0.19 eV and work of separation 2.94 J/m²"], "bonding": "shortest distance across 1.96 Å (C–Si, the film's atom first); contacts within 1.17 times their covalent radii and 0.7 Å of both atoms' shortest: C–Si 4.4 per nm² at 1.96–2.01 Å, Ti–Si 23.7 per nm² at 2.54–3.12 Å", "structure": {"cell_A": [[-7.327, 3.682, 0.0], [-3.664, -7.364, 0.0], [0.0, 0.0, 40.32]], "symbols": "Zr Si Si Zr Si Si Zr Si Si Zr Si Si Zr Si Si Zr Si Si Zr Si Si Zr Si Si Zr Si Si Zr Si Si Zr Si Si Zr Si Si Zr Si Si Zr Si Si Zr Si Si Zr Si Si Zr Si Si Zr Si Si Zr Si Si Zr Si Si Ti Ti C C C Ti Ti Ti Ti C C Ti Ti Ti Ti C C C Ti Ti Ti Ti C C Ti Ti Ti Ti C C C Ti Ti Ti Ti C C Ti Ti Ti Ti C C C Ti Ti Ti Ti C C Ti Ti Ti Ti C C C Ti Ti Ti Ti C C Ti Ti Ti Ti C C C Ti Ti Ti Ti C C Ti Ti", "substrate_atoms": 60, "positions_from_the_learned_potential_A": [[-4.58, -3.68, 7.26], [-6.41, -1.84, 7.59], [-4.58, -1.84, 9.28], [-6.41, -3.68, 10.19], [-6.41, -1.84, 12.3], [-4.58, -3.68, 12.3], [-4.58, -1.84, 14.44], [-6.41, -3.68, 15.23], [-4.6, 0.03, 16.78], [-6.4, -1.85, 17.58], [-6.41, -0.29, 19.84], [-4.41, -1.85, 19.73], [-4.58, -0.0, 7.26], [-6.41, 1.84, 7.59], [-4.58, 1.84, 9.28], [-6.41, -0.0, 10.19], [-6.41, 1.84, 12.3], [-4.58, 0.0, 12.3], [-4.58, 1.84, 14.44], [-6.41, 0.0, 15.23], [-8.24, -3.7, 16.78], [-6.41, 1.85, 17.79], [-9.87, -3.5, 19.77], [-4.43, 1.83, 19.69], [-8.25, -0.0, 7.26], [-2.75, -1.84, 7.59], [-0.92, -1.84, 9.28], [-2.75, -3.68, 10.19], [-2.75, -1.84, 12.3], [-8.24, 0.0, 12.3], [-0.92, -1.84, 14.44], [-2.75, -3.68, 15.23], [-0.9, -0.03, 16.77], [-2.76, -1.85, 17.48], [-2.77, 0.03, 19.4], [-1.12, -1.66, 19.88], [-0.92, -0.0, 7.26], [-6.41, -5.53, 7.59], [-4.58, -5.52, 9.28], [-2.75, -0.0, 10.19], [-6.41, -5.52, 12.3], [-0.92, 0.0, 12.3], [-4.58, -5.52, 14.44], [-2.75, 0.0, 15.23], [-4.58, -3.68, 16.77], [-6.39, -5.52, 17.53], [-6.46, -3.55, 19.89], [-4.52, -5.66, 19.71], [-8.25, -3.68, 7.26], [-2.75, -5.53, 7.59], [-8.24, -1.84, 9.28], [-10.08, -3.68, 10.19], [-10.07, -1.84, 12.3], [-8.24, -3.68, 12.3], [-8.24, -1.84, 14.44], [-10.07, -3.68, 15.23], [-8.22, 0.02, 16.77], [-10.07, -1.84, 17.45], [-2.82, -3.71, 19.6], [-8.35, -1.69, 19.44], [-4.5, 0.47, 32.91], [-3.6, -2.25, 32.92], [-5.43, -1.36, 33.06], [-1.78, -3.2, 33.06], [-2.71, -0.44, 32.91], [-6.38, -3.18, 32.81], [-7.29, -0.47, 32.81], [-2.69, -0.43, 30.77], [-5.42, -1.36, 30.7], [-6.34, -3.2, 30.73], [-7.26, -0.43, 30.73], [-1.77, -3.19, 30.69], [-4.51, -4.12, 30.65], [-6.32, -3.2, 28.62], [-7.24, -0.41, 28.62], [-1.75, -3.19, 28.51], [-5.41, -1.35, 28.52], [-4.5, -4.11, 28.5], [-4.51, 0.49, 28.41], [-3.59, -2.28, 28.41], [-4.49, -4.1, 26.38], [-1.74, -3.2, 26.3], [-4.49, 0.49, 26.31], [-3.57, -2.27, 26.3], [-5.4, -1.34, 26.3], [-2.65, -0.44, 26.2], [-4.47, 0.49, 24.2], [-3.56, -2.26, 24.19], [-5.41, -1.34, 24.14], [-1.73, -3.2, 24.06], [-2.66, -0.43, 24.07], [-6.33, -3.18, 24.0], [-7.23, -0.43, 23.96], [-8.14, -2.29, 21.88], [-5.38, -1.35, 22.07], [-6.33, -3.19, 21.81], [-7.12, -0.38, 21.75], [-7.21, -5.04, 22.04], [-4.48, -4.03, 21.66], [-2.67, -5.05, 32.91], [-9.09, -4.09, 32.92], [-3.6, -6.88, 33.06], [-7.28, -5.04, 33.06], [-8.2, -2.28, 32.91], [-0.89, -1.34, 32.81], [-5.46, -5.99, 32.81], [-8.18, -2.27, 30.77], [-3.59, -6.88, 30.7], [-0.85, -1.36, 30.73], [-5.43, -5.96, 30.73], [-7.26, -5.03, 30.69], [-6.34, 1.41, 30.65], [-0.83, -1.36, 28.62], [-5.41, -5.94, 28.62], [-7.25, -5.04, 28.51], [-3.58, -6.87, 28.52], [-6.33, 1.41, 28.5], [-2.68, -5.03, 28.41], [-9.08, -4.12, 28.41], [-6.32, 1.42, 26.38], [-7.24, -5.03, 26.31], [-2.65, -5.03, 26.3], [-9.07, -4.11, 26.3], [-3.57, -6.87, 26.3], [-8.15, -2.27, 26.2], [-2.64, -5.04, 24.18], [-9.07, -4.1, 24.18], [-3.58, -6.88, 24.12], [-7.22, -5.02, 24.13], [-8.15, -2.26, 24.06], [-0.84, -1.35, 23.96], [-5.41, -5.96, 24.02], [-2.67, -0.4, 21.88], [-3.63, -6.84, 22.03], [-0.88, -1.36, 21.8], [-5.4, -5.91, 21.82], [-1.68, -3.26, 21.92], [-6.32, 1.58, 21.47]], "relaxed_positions_A": [[-4.58, -3.68, 7.26], [-6.41, -1.84, 7.59], [-4.58, -1.84, 9.28], [-6.41, -3.68, 10.19], [-6.41, -1.84, 12.3], [-4.58, -3.68, 12.3], [-4.58, -1.84, 14.44], [-6.41, -3.68, 15.23], [-4.6, 0.01, 16.77], [-6.42, -1.86, 17.58], [-6.47, -0.31, 19.93], [-4.46, -1.87, 19.71], [-4.58, -0.0, 7.26], [-6.41, 1.84, 7.59], [-4.58, 1.84, 9.28], [-6.41, -0.0, 10.19], [-6.41, 1.84, 12.3], [-4.58, 0.0, 12.3], [-4.58, 1.84, 14.44], [-6.41, 0.0, 15.23], [-8.25, -3.72, 16.77], [-6.41, 1.83, 17.8], [-9.91, -3.56, 19.75], [-4.44, 1.84, 19.75], [-8.25, -0.0, 7.26], [-2.75, -1.84, 7.59], [-0.92, -1.84, 9.28], [-2.75, -3.68, 10.19], [-2.75, -1.84, 12.3], [-8.24, 0.0, 12.3], [-0.92, -1.84, 14.44], [-2.75, -3.68, 15.23], [-0.9, -0.03, 16.77], [-2.77, -1.84, 17.5], [-2.8, 0.01, 19.48], [-1.1, -1.64, 19.92], [-0.92, -0.0, 7.26], [-6.41, -5.53, 7.59], [-4.58, -5.52, 9.28], [-2.75, -0.0, 10.19], [-6.41, -5.52, 12.3], [-0.92, 0.0, 12.3], [-4.58, -5.52, 14.44], [-2.75, 0.0, 15.23], [-4.59, -3.69, 16.77], [-6.4, -5.54, 17.54], [-6.42, -3.6, 19.89], [-4.49, -5.61, 19.67], [-8.25, -3.68, 7.26], [-2.75, -5.53, 7.59], [-8.24, -1.84, 9.28], [-10.08, -3.68, 10.19], [-10.07, -1.84, 12.3], [-8.24, -3.68, 12.3], [-8.24, -1.84, 14.44], [-10.07, -3.68, 15.23], [-8.23, 0.02, 16.77], [-10.07, -1.84, 17.46], [-2.77, -3.7, 19.65], [-8.36, -1.76, 19.47], [-4.49, 0.48, 33.01], [-3.58, -2.25, 33.01], [-5.42, -1.35, 33.15], [-1.77, -3.2, 33.16], [-2.69, -0.44, 33.01], [-6.37, -3.18, 32.91], [-7.27, -0.46, 32.91], [-2.67, -0.43, 30.86], [-5.41, -1.35, 30.8], [-6.33, -3.19, 30.83], [-7.25, -0.43, 30.83], [-1.76, -3.19, 30.79], [-4.49, -4.11, 30.75], [-6.31, -3.19, 28.71], [-7.23, -0.41, 28.71], [-1.74, -3.19, 28.61], [-5.4, -1.35, 28.61], [-4.48, -4.11, 28.6], [-4.49, 0.5, 28.5], [-3.57, -2.28, 28.51], [-4.47, -4.1, 26.47], [-1.72, -3.19, 26.38], [-4.47, 0.5, 26.4], [-3.55, -2.26, 26.39], [-5.38, -1.34, 26.38], [-2.63, -0.43, 26.31], [-4.45, 0.51, 24.28], [-3.53, -2.26, 24.26], [-5.38, -1.34, 24.19], [-1.69, -3.18, 24.13], [-2.62, -0.42, 24.17], [-6.29, -3.17, 24.05], [-7.2, -0.42, 24.03], [-8.11, -2.26, 21.95], [-5.32, -1.32, 22.09], [-6.31, -3.17, 21.84], [-7.09, -0.35, 21.84], [-7.2, -5.04, 22.11], [-4.44, -4.01, 21.68], [-2.66, -5.05, 33.01], [-9.08, -4.09, 33.01], [-3.59, -6.88, 33.15], [-7.27, -5.04, 33.16], [-8.19, -2.28, 33.01], [-0.87, -1.34, 32.91], [-5.44, -5.99, 32.91], [-8.17, -2.27, 30.86], [-3.58, -6.88, 30.8], [-0.83, -1.35, 30.83], [-5.41, -5.95, 30.83], [-7.25, -5.03, 30.79], [-6.33, 1.41, 30.75], [-0.81, -1.35, 28.71], [-5.4, -5.93, 28.71], [-7.23, -5.03, 28.61], [-3.57, -6.87, 28.61], [-6.31, 1.42, 28.6], [-2.66, -5.03, 28.5], [-9.07, -4.12, 28.51], [-6.31, 1.42, 26.47], [-7.22, -5.03, 26.4], [-2.63, -5.02, 26.39], [-9.05, -4.1, 26.39], [-3.54, -6.86, 26.38], [-8.12, -2.26, 26.28], [-2.62, -5.02, 24.26], [-9.04, -4.1, 24.27], [-3.55, -6.86, 24.18], [-7.19, -5.0, 24.21], [-8.12, -2.25, 24.14], [-0.8, -1.34, 24.01], [-5.38, -5.95, 24.11], [-2.64, -0.38, 21.98], [-3.6, -6.8, 22.04], [-0.84, -1.32, 21.84], [-5.39, -5.88, 22.0], [-1.67, -3.23, 21.97], [-6.26, 1.59, 21.62]], "largest_force_eV_per_A": 0.057}, "run_times": ["structure search with the learned potential PET-MAD and D3 (138 atoms): 260 s on 16 vCPUs (AMD EPYC).", "r²SCAN+rVV10 relaxation of a slab in our DFT code, 7 runs (60 to 138 atoms): 28 to 237 s each on 16 vCPUs (AMD EPYC, Intel Xeon).", "r²SCAN+rVV10 single point of a slab in our DFT code, 7 runs (60 to 138 atoms): 15 to 432 s each on 16 vCPUs (AMD EPYC, Intel Xeon)."]}